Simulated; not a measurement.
{"property": "migration barrier, by several methods", "host": "LaAlO3", "host_structure": "rhombohedral", "defect": "interstitial Cu", "charge": 1, "unpaired_electrons": 0, "definition": "The highest point of the lowest path that was found on which the guest can travel without end in at least one direction, counted from the defect's lowest form (a form is a relaxed local minimum), at a fixed charge and spin. As for diffusion in equilibrium, the path needn't pass through that form, though a guest that starts there has to get out of it first. The guest may take a host atom's site while that atom stays beside it (within 3.3 Å for the lowest form, unless the path has a lower one, and about 4.7 Å on the way, or 0.3 Å more in the larger cell). It leaves out the energy to form the defect, and any trapping at others. That path is r²SCAN's, for travel in all three dimensions, to within about 0.05 eV. A rough first look in r²SCAN tried the charges +2, +1 and 0, and set aside 0, for which it had no lowest form that held its carriers. This one was taken as the lowest of the rest over part of the gap. It needn't be the stable one at a given Fermi level.", "in_every_method": "The structures are r²SCAN's, in fixed supercells on the host's r²SCAN lattice, and the other methods' values are at those. A method shares the doubts of those that it builds on. There is no zero-point, thermal or spin–orbit term, and the two functionals have no added dispersion term. The values are for supercells with no spin polarisation, and a state with opposite moments on two parts of the defect can be lower. A charged cell has a uniform background, and no correction, which would nearly cancel in a barrier.", "check_against_measurements": "The only measured barriers of interstitials in oxides were of H, Li and He in TiO₂, SnO₂ and In₂O₃. The methods agreed far better with each other than with those. The search can miss a lower form or path, which no later method would mend, and a measured barrier can include trapping or be along a harder direction.", "methods": [{"method": "r²SCAN", "program": "dft", "how": "Plane-wave PAW DFT, on the host's r²SCAN lattice, with the supercell fixed and all atoms free. Forms were relaxed from many starts and joined by climbing-image elastic bands, in r²SCAN at 420 eV, in 80 sites with one mean-value k-point. The search then went on from its low forms and hops in 270 sites with the Γ point. In all it took 55 relaxations and 29 bands in r²SCAN. r²SCAN's barrier is from single points on the deciding structures, at 520 eV with one mean-value k-point. Those runs were made earlier, and aren't among the times below.", "known_error": "It missed 5 measured barriers in oxides by 0.42 eV on average (at worst 1.16 too low).", "barrier_eV": 1.08}, {"method": "HSE06", "program": "dft", "how": "r²SCAN's value, plus the change from r²SCAN to HSE06 in self-consistent single points, in 80 sites at 520 eV with one mean-value k-point.", "known_error": "It missed 5 measured barriers in oxides by 0.44 eV on average (at worst 1.17 too low).", "barrier_eV": 1.08}, {"method": "RPA+ on r²SCAN's orbitals", "program": "dft", "how": "r²SCAN's value, plus the change from r²SCAN to exact exchange with random-phase correlation and a local short-range correction, evaluated once on r²SCAN's orbitals. That is for the whole cell of 80 sites at 500 eV, without the cores' correlation, at the one k-point (½, ½, 0).", "known_error": "It missed 5 measured barriers in oxides by 0.47 eV on average (at worst 1.16 too low). Another k-point moved its change by up to 0.24 eV in a test with a small gap, and by 0.03 or less in four others.", "barrier_eV": 1.19, "each_run_with_its_scf": ["13.2 minutes on 32 vCPUs, with 20 GiB", "13.2 minutes on 32 vCPUs, with 20 GiB"]}, {"method": "RPA+ on HSE06's orbitals", "program": "dft", "how": "HSE06's value, plus the change from HSE06 to exact exchange with random-phase correlation and a local short-range correction, evaluated once on HSE06's orbitals. That is for the whole cell of 80 sites at 500 eV, without the cores' correlation, at the one k-point (½, ½, 0).", "known_error": "It missed 5 measured barriers in oxides by 0.47 eV on average (at worst 1.16 too low). Other k-points moved its change by up to 0.05 eV in five hops in Si and Ge.", "barrier_eV": 1.21, "each_run_with_its_scf": ["17.1 minutes on 32 vCPUs, with 28 GiB", "14.7 minutes on 32 vCPUs, with 28 GiB"]}, {"method": "CCSD(T) embedded in RPA+", "program": "dft", "how": "The value in RPA+ on HSE06's orbitals, plus the change when coupled cluster with singles, doubles and perturbative triples replaces it for 58 electrons on and around 1 Cu and 5 O, in the same cell and at the same k-point. It keeps about 8 to 11 virtual natural orbitals for each occupied one, with an MP2 correction for more. The rest of the crystal stays in RPA+.", "known_error": "It missed 5 measured barriers in oxides by 0.46 eV on average (at worst 1.13 too low). A larger region or more virtual orbitals moved it by up to 0.03 eV in five simple closed-shell hops.", "barrier_eV": 1.15, "each_run_with_its_scf_and_rpa": ["44.8 minutes on 32 vCPUs, with 38 GiB", "43.1 minutes on 32 vCPUs, with 38 GiB"]}], "warnings_in_those_runs": {"correlation_precision": "With these settings, the correlated method runs partly below double precision."}, "structures": {"about": "r²SCAN's places in the smaller cell, in Å, of the atoms near the change, at the minimum and then at the saddle, where like atoms are paired by nearness. The saddle needn't lie beside the minimum, so the arrows needn't show a single hop, and an atom's periodic image may be nearer to the guest than the place that is shown. A star marks CCSD(T)'s region.", "unit_cell_ang": [[5.368, 0.0, 0.0], [-2.684, 4.649, 0.0], [0.0, 0.0, 13.11]], "supercell_ang": [[5.368, 3.099, 8.74], [-5.368, 3.099, 8.74], [0.0, -6.198, 8.74]], "atoms": ["Cu* 0.00 0.00 0.00 → -0.01 0.16 -1.67", "O* 0.06 0.14 -3.29 → 0.19 0.12 -3.51", "O* 1.46 0.77 -1.09 → 1.62 0.67 -0.92", "O* -0.09 -1.60 -1.23 → 0.05 -1.72 -1.25", "O* -1.47 -0.77 1.09 → -1.37 -0.67 0.96", "O* 0.09 1.60 1.23 → 0.05 1.56 1.18", "La -1.69 0.99 -1.37 → -1.84 1.02 -0.89", "Al 1.35 -0.78 -2.20 → 1.69 -1.03 -2.30", "La 1.69 -0.99 1.37 → 1.35 -0.78 1.11", "Al -1.35 0.78 2.20 → -1.33 0.76 2.20", "Al -1.35 -2.34 0.00 → -1.35 -2.30 0.00", "Al 1.35 2.35 0.00 → 1.33 2.34 0.01", "O -0.12 2.97 -1.08 → -0.10 2.92 -1.09", "O -2.66 -0.04 -3.27 → -2.61 0.04 -3.14", "La 1.34 2.31 -3.26 → 1.36 2.35 -3.30", "Al -1.34 0.78 -4.43 → -1.37 0.79 -4.38", "O -1.44 2.38 -3.37 → -1.38 2.39 -3.37", "O 0.12 -2.97 1.08 → 0.07 -2.92 1.10", "La -1.34 -2.32 -3.28 → -1.34 -2.32 -3.29", "O 2.60 -1.67 -1.03 → 2.71 -1.81 -1.12", "O 2.77 -0.05 -3.20 → 2.87 -0.05 -3.18", "O -2.60 1.68 1.03 → -2.71 1.73 1.14", "O -0.06 -0.13 3.29 → -0.06 -0.15 3.28"]}, "run_times": ["r²SCAN single point, in the DFT code, 2 runs (81 atoms): 9 to 10 s each on 16 vCPUs (AMD EPYC).", "HSE06 single point, in the DFT code, 2 runs (81 atoms): 40 to 41 s each on 16 vCPUs (AMD EPYC).", "RPA+ single point on r²SCAN's orbitals, in the DFT code, 2 runs (81 atoms): 792 to 794 s each on 32 vCPUs (AMD EPYC).", "RPA+ single point on HSE06's orbitals, in the DFT code, 2 runs (81 atoms): 881 to 1,029 s each on 32 vCPUs (AMD EPYC).", "CCSD(T) within RPA+ single point on HSE06's orbitals, in the DFT code, 2 runs (81 atoms): 2,588 to 2,691 s each on 32 vCPUs (AMD EPYC)."]}